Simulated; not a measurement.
{"formula": "MgRhGa2", "space_group": "P2_1/c", "property": "relaxed structure and formation energy", "method": {"name": "r²SCAN", "program": "dft", "known_error": "On alloys and other crystals with few anions or none in our tests, it missed measured formation enthalpies by 0.05 eV per atom and volumes by 1.5% on average. Its competing phases and elements may have used any of our builds. Put on one zero, their energies agreed within 0.13 meV per atom in nine of ten, but about one magnetic run in fifty ended in another state."}, "notes": ["A learned potential took the relaxation's first steps, and DFT finished it. No distortion of lower symmetry was looked for, except any that an order of spins or orbitals brings, so the crystal may be unstable against one.", "The hull is built from a list of measured and predicted phases of these elements, in the same method. Most of those were relaxed by a learned potential and then loosely by DFT, which in a few left the potential's cell as it was.", "In our tests the cohesive energies of 22 transition metals missed by 0.4 eV per atom on average, and a compound carries its elements' errors in proportion.", "The states at the Fermi level are averaged over about 0.1 eV.", "A label such as Ga1 counts that element's sites, in the structure's order.", "The formation energy is relative to hcp Mg, fcc Rh and α-Ga."], "caution": "Some of these results are doubtful; see the notes after them.", "structure": {"cell": {"a": 5.202, "b": 7.426, "c": 8.172, "beta": 124.58}, "sites": [["Mg", "4e", 0.1912, 0.0469, 0.3038], ["Rh", "4e", 0.287, 0.1018, 0.6923], ["Ga", "4e", 0.22, 0.7275, 0.0836], ["Ga", "4e", 0.3731, 0.1347, 0.0314]], "relaxed_in": "r²SCAN", "before_relaxation": {"source": "a guess, made by putting other elements into another crystal's structure, and relaxing or resizing it with learned potentials", "space_group": "P2_1/c", "cell": {"a": 5.217, "b": 7.474, "c": 8.157, "beta": 125.06}, "sites": [["Mg", "4e", 0.1858, 0.0452, 0.2979], ["Rh", "4e", 0.29, 0.0986, 0.6915], ["Ga", "4e", 0.2164, 0.7287, 0.0816], ["Ga", "4e", 0.3776, 0.1382, 0.0309]]}}, "values": {"formation_energy_eV_per_atom": -0.572, "energy_above_hull_meV_per_atom": 0, "cohesive_energy_eV_per_atom": 3.78, "band_gap_eV": 0.0, "states_at_fermi_level_per_eV_per_atom": 0.23, "unenhanced_sommerfeld_coefficient_mJ_per_K2_per_mol_of_atoms": 0.53, "density_g_per_cm3": 6.81, "volume_Å3_per_atom": 16.24, "magnetic_order": "none", "dimensions_of_bonding": 3, "is_polar": false, "nearest_neighbours_Å": {"Rh–Ga": 2.48, "Mg–Rh": 2.74}, "neighbours": {"Mg": "4 Rh at 2.74 to 2.95 Å, 8 Ga at 2.82 to 3.12 Å and 1 Mg at 3.07 Å", "Rh": "6 Ga at 2.48 to 2.60 Å and 4 Mg at 2.74 to 2.95 Å", "Ga1": "3 Rh (1 at 2.48, 1 at 2.49 and 1 at 2.56 Å), 4 Ga at 2.70 to 3.22 Å and 5 Mg at 2.97 to 3.12 Å", "Ga2": "3 Rh (1 at 2.54, 1 at 2.56 and 1 at 2.60 Å), 5 Ga at 2.60 to 3.22 Å and 3 Mg (1 at 2.82, 1 at 2.94 and 1 at 2.97 Å)"}, "shortest_distances_of_other_pairs_Å": {"Rh–Rh": 3.23}, "lowest_mixture_of_other_formulas": [{"formula": "Mg2Rh2Ga3", "space_group": "C2/m", "share_of_atoms": 0.56, "formation_energy_eV_per_atom": -0.562, "structure_is_from": "OQMD"}, {"formula": "Mg3Rh2Ga7", "space_group": "C2/c", "share_of_atoms": 0.36, "formation_energy_eV_per_atom": -0.427, "structure_is_by_analogy": true}, {"formula": "Rh3Ga5", "space_group": "P-1", "share_of_atoms": 0.08, "formation_energy_eV_per_atom": -0.633, "structure_is_from": "the Materials Project"}], "energy_above_that_mixture_meV_per_atom": -54}, "notes_on_the_results": {"notes": ["Learned potentials relaxed some other structures of this formula and put them higher, and DFT didn't calculate them, so one may still be lower. The nearest is in space group Pnma, and is estimated to lie about 40 meV per atom higher.", "The relaxed crystal is itself among the listed phases, one built by analogy with a form of MgCoGa₂.", "No moments survive from a start with parallel spins.", "It has no gap, as the valence and conduction bands overlap, by at least 0.38 eV."]}, "run_times": {"relaxation_and_ground_state": ["The learned potential PET-MAD, first guess at the structure, which DFT may not use (16 atoms): 16 s on 4 vCPUs (AMD EPYC).", "r²SCAN single point, 2 runs (16 atoms): 21 s (120 k-points, light settings) and 22 s (45 k-points, spin-polarised) on 4 vCPUs (AMD EPYC).", "r²SCAN single point, 2 runs (16 atoms): 12 s (120 k-points, spin-polarised, light settings) and 17 s (360 k-points) on 16 vCPUs (AMD EPYC).", "r²SCAN relaxation (16 atoms, 160 k-points, 6 steps): 20 s on 16 vCPUs (AMD EPYC).", "r²SCAN single point with band energies, 3 runs (16 atoms, 180 k-points): from 10 s (bands at 30 k-points) to 26 s (bands at 273 k-points) on 16 vCPUs (AMD EPYC), summing to 52 s.", "Together these used 31 vCPU-minutes."]}}